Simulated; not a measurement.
{"formula": "NaV2O5", "space_group": "Pmmn", "property": "the electronic and static permittivities, Born charges and optical vibrations at Γ", "method": {"name": "the dielectric response, starting from the crystal as relaxed in RPBE", "program": "our DFT code", "run_in": "RPBE", "as_run": ["Our DFT code calculated the response to a field and the vibrations at Γ by perturbation theory in RPBE, for the relaxed crystal, in its magnetic order and averaged over that order's domains."], "by_quantity": ["birefringence: RPBE, of the electrons alone, at long wavelengths; in size", "refractive index: RPBE, of the electrons alone, at long wavelengths"], "in_general": "Perturbation theory gives the electronic permittivity and, except in most magnets, the Born charges. Where it can't take the ground state's functional, another stands in. Harmonic vibrations give the ions' part. Against measurements, r²SCAN's electronic permittivity was typically 5% off (HSE06's 2%), at worst 31% high or 66% low, and the top frequency 3%. Across 120 crystals, r²SCAN's static permittivity was typically 4% off below 20, and 21% above. Our DFT code gives the electrons' response and force constants. A repeat uses VASP. Our own scripts take slopes where runs give only forces or Berry phases, impose symmetry and sum rules, find the modes, and apply Gonze and Lee's formulas.", "caveats": ["In our tests r²SCAN's ε∞ was 7% above measurement in GaAs, but 29% in Cu₂O, whose band edge has d states."]}, "notes": ["Our DFT code calculated the response to a field and the vibrations at Γ by perturbation theory in RPBE, for the relaxed crystal, in its magnetic order and averaged over that order's domains."], "caution": "Some of these results are doubtful; see the notes after them.", "structure": {"origin_choice": 2, "cell": {"a": 3.626, "b": 11.478, "c": 5.337}, "sites": [["Na", "2a", 0.25, 0.25, 0.1196], ["V", "4e", 0.25, 0.6012, 0.4101], ["O", "2b", 0.25, 0.75, 0.5397], ["O", "4e", 0.25, 0.0717, 0.4786], ["O", "4e", 0.25, 0.6214, 0.1092]], "relaxed_in": "RPBE", "starting_structure": "a measured one from the Crystallography Open Database"}, "values": {"electronic_permittivity": 6.3, "static_permittivity": 11.4, "refractive_index": 2.509, "birefringence": 1.388, "lowest_optical_vibration_at_Γ_in_cm⁻¹": 69, "highest_vibration_at_Γ_without_the_longitudinal_shift_in_cm⁻¹": 985, "highest_vibration_at_Γ_with_the_longitudinal_shift_in_cm⁻¹": 1021}, "notes_on_the_results": {"notes": ["Electronic permittivity ε∞, with the ions held: 6.16 along a, 9.73 along b and 3.00 along c, with a mean of 6.30. Well below the gap and above the vibrations, the mean gives a refractive index of 2.509, and the birefringence is 1.388. In RPBE, whose gaps are usually too narrow, the least direct gap is only 0.75 eV, so the index and the figures that follow from it may be too large. In our tests r²SCAN's ε∞ was 7% above measurement in GaAs, but 29% in Cu₂O, whose band edge has d states.", "Born charges in e, as means over directions: Na +1.13 (principal values +0.76, +1.09 and +1.53), V +3.17 (principal values +1.86, +3.38 and +4.27), O1 −0.32 (principal values −0.98, −0.86 and +0.88), O2 −2.54 (principal values −3.78, −3.44 and −0.39), O3 −1.04 (principal values −2.06, −0.61 and −0.45).", "Static permittivity, with the ions free and the cell held: 12.1 along a, 15.5 along b and 6.71 along c, with a mean of 11.4. Of the 5.14 that the ions add to the mean, 1.39 comes from the vibration at 516 cm⁻¹ (kinetic energy 74% O and 26% V), 1.00 from that at 137 cm⁻¹ (85% Na) and 0.97 from that at 454 cm⁻¹ (72% O and 28% V). The lowest vibration that adds 0.1 or more is at 96 cm⁻¹ (87% Na), and adds 0.57. The polar vibrations' mean frequency, weighted by what each adds and taken over inverse squares, is 179 cm⁻¹.", "Optical vibrations at Γ, without the longitudinal shift, run from 69 to 985 cm⁻¹, and number 45. The lowest one's kinetic energy is 52% O and 48% V, and the highest one's 74% O and 26% V. With the field that a long polar wave brings, the highest frequency in any direction is 1021 cm⁻¹."], "on_the_method": {"caveats": ["In RPBE, whose gaps are usually too narrow, the least direct gap is only 0.75 eV, so the index and the figures that follow from it may be too large."]}}, "run_times": {"this_calculation": ["Our DFT code, RPBE DFPT Γ-point phonons, permittivity and Born charges with their ground state (32 atoms, 96 k-points, 384-point k-mesh for the field's response in a reduced basis, spin-polarised): 2.0 h on 32 vCPUs (Intel Xeon)."]}}